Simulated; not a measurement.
{"formula": "Ta5Mo4Fe", "space_group": "P4/mmm", "property": "relaxed structure and formation energy", "method": {"name": "r²SCAN", "program": "dft", "known_error": "On magnetic metals in our tests, it missed measured formation enthalpies by 0.08 eV per atom and volumes by 2% on average. Its competing phases and elements may have used one too. Put on one zero, their energies agreed within 0.13 meV per atom in nine of ten, but about one magnetic run in fifty ended in another state."}, "notes": ["A learned potential took the relaxation's first steps, and DFT finished it. No distortion of lower symmetry was looked for, except any that an order of spins or orbitals brings, so the crystal may be unstable against one.", "The values with spin–orbit coupling rest on a further run, with no atom moved and the spins started along c. All the others leave it out.", "The hull is built from a list of measured and predicted phases of these elements, in the same method. Most of those were relaxed by a learned potential and then loosely by DFT, which in a few left the potential's cell as it was.", "In our tests the cohesive energies of 22 transition metals missed by 0.4 eV per atom on average, and a compound carries its elements' errors in proportion.", "The states at the Fermi level are averaged over about 0.1 eV.", "A label such as Ta1 counts that element's sites, in the structure's order.", "The formation energy is relative to bcc Ta, bcc Mo and ferromagnetic bcc Fe.", "Our list of phases has no other structure of this formula, so none was compared.", "r²SCAN puts the magnetic metals Cr, Fe and Co too low in energy beside many of their compounds, so one that has been made can seem unstable, most of all where that element is among its competing phases. In our tests, the formation energies of CoSb, Co₂P, Zr₂Co, HfCo₂, FeGe, FeSi and Cr₃Si lay about 0.1 to 0.2 eV per atom above measured ones, but those of Pt's alloys with Cr or Fe (CrPt₃, FePt, FePt₃ and Fe₃Pt) lay about as far below.", "r²SCAN can give a metal moments that are too large, or that the real one lacks, and can choose the wrong order."], "caution": "Some of these results are doubtful; see the notes after them.", "values": {"formation_energy_eV_per_atom": -0.159, "energy_above_hull_meV_per_atom": 19, "cohesive_energy_eV_per_atom": 6.86, "band_gap_eV": 0.0, "states_at_fermi_level_per_eV_per_atom": 0.54, "unenhanced_sommerfeld_coefficient_mJ_per_K2_per_mol_of_atoms": 1.27, "density_g_per_cm3": 13.75, "volume_Å3_per_atom": 16.24, "magnetic_order": "antiferromagnetic", "kind_of_order_is_decided_in_this_method": false, "net_moment_μB_per_formula_unit": 0.0, "formation_energy_with_spin_orbit_eV_per_atom": -0.168, "band_gap_with_spin_orbit_eV": 0.0, "states_at_fermi_level_with_spin_orbit_per_eV_per_atom": 0.52, "dimensions_of_bonding": 3, "is_polar": false, "nearest_neighbours_Å": {"Ta–Fe": 2.72, "Ta–Mo": 2.76}, "neighbours": {"Ta1": "8 Mo at 2.78 Å and 6 Ta (4 at 3.20 and 2 at 3.24 Å)", "Ta2": "8 Mo at 2.78 Å and 6 Ta (1 at 3.19, 4 at 3.20 and 1 at 3.24 Å)", "Ta3": "4 Fe at 2.72 Å, 4 Mo at 2.76 Å and 6 Ta (1 at 3.01, 1 at 3.19 and 4 at 3.20 Å)", "Mo1": "8 Ta at 2.78 Å and 6 Mo (4 at 3.20, 1 at 3.23 and 1 at 3.24 Å)", "Mo2": "8 Ta (4 at 2.76 and 4 at 2.78 Å), 1 Fe at 3.08 Å and 5 Mo (4 at 3.20 and 1 at 3.24 Å)", "Fe": "8 Ta at 2.72 Å, 2 Mo at 3.08 Å and 4 Fe at 3.20 Å"}, "lowest_mixture_of_other_formulas": [{"formula": "TaMo", "space_group": "Pm-3m", "share_of_atoms": 0.743, "formation_energy_eV_per_atom": -0.199, "structure_is_from": "OQMD"}, {"formula": "Ta6Fe7", "space_group": "R-3m", "share_of_atoms": 0.186, "formation_energy_eV_per_atom": -0.094, "structure_is_from": "the Materials Project"}, {"formula": "Ta3Mo2", "space_group": "R-3m", "share_of_atoms": 0.071, "formation_energy_eV_per_atom": -0.177, "structure_is_from": "Alexandria"}], "energy_above_that_mixture_meV_per_atom": 19}, "structure": {"cell": {"a": 3.199, "c": 15.869}, "sites": [["Ta", "1a", 0, 0, 0], ["Ta", "2g", 0, 0, 0.2039], ["Ta", "2g", 0, 0, 0.4051], ["Mo", "2h", 0.5, 0.5, 0.1016], ["Mo", "2h", 0.5, 0.5, 0.3057], ["Fe", "1d", 0.5, 0.5, 0.5]], "relaxed_in": "r²SCAN", "before_relaxation": {"source": "a calculated one from the Alexandria database", "space_group": "P4/mmm", "cell": {"a": 3.21, "c": 15.963}, "sites": [["Ta", "1a", 0, 0, 0], ["Ta", "2g", 0, 0, 0.2042], ["Ta", "2g", 0, 0, 0.4056], ["Mo", "2h", 0.5, 0.5, 0.1018], ["Mo", "2h", 0.5, 0.5, 0.3061], ["Fe", "1d", 0.5, 0.5, 0.5]]}}, "notes_on_the_results": {"notes": ["The relaxed crystal is itself among the listed phases, one from Alexandria.", "The magnetic order is undecided, since the lowest states are too close to rank with confidence."]}, "run_times": {"relaxation_and_ground_state": ["The learned potential PET-OMat, first guess at the structure, which DFT may not use (10 atoms): 6 s on 4 vCPUs (Intel Xeon).", "r²SCAN single point, 13 runs: from 8 s (10 atoms, 288 k-points, light settings) to 6.2 min (20 atoms, 256 k-points, spin-polarised) on 4 vCPUs, summing to 19 min.", "r²SCAN single point, 4 runs (spin-polarised, light settings): from 16 s (20 atoms, 144 k-points) to 50 s (40 atoms, 144 k-points) on 16 vCPUs, summing to 1.8 min.", "r²SCAN single point (40 atoms, 108 k-points, spin-polarised, light settings): 4 s on one H100 GPU.", "r²SCAN relaxation (10 atoms, 256 k-points, spin-polarised, 4 steps): 24 s on 4 vCPUs (Intel Xeon 6975P-C).", "r²SCAN single point (10 atoms, 288 k-points, spin-polarised, light settings): 51 s on 4 vCPUs (Intel Xeon 6975P-C).", "r²SCAN single point with band energies (20 atoms, 256 k-points, bands at 120 k-points, spin-polarised): 60 s on 16 vCPUs (AMD EPYC).", "r²SCAN single point with density of states (20 atoms, 81 k-points, 648-point k-mesh for the density of states, spin-polarised): 21 s on 16 vCPUs (AMD EPYC).", "r²SCAN+SOC single point with density of states (20 atoms, 81 k-points, 648-point k-mesh for the density of states): 14 min on 16 vCPUs (Intel Xeon).", "Together these used 5.9 vCPU-hours and 4 s of an H100."]}}